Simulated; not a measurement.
{"formula": "Li2CeFeH8", "space_group": "P2/m", "property": "Bader charges", "method": {"name": "r²SCAN, with Bader's analysis of the density", "program": "our DFT code", "known_error": "In our tests on over 100 crystals, our DFT code's and VASP's mean charges of an element differed by 0.01 e in the median, and by about 0.3 e at most, in perchlorates, where our DFT code's match a calculation with all the electrons."}, "notes": ["Sites are numbered by element in the order of the structure's list, and are given only where an element's atoms differ by 0.05 e or more.", "A Bader charge is not an oxidation state: in a salt it's usually smaller, and in an alloy it also counts how the atoms share the space.", "Our own script averages the atoms' charges, and gives any maximum of the density on a bond between two like atoms of a non-metal or metalloid to those atoms.", "Electrons between the atoms, as in an electride, count as an atom's unless the density has a maximum there.", "The remaining notes are on the crystal's structure and ground state.", "r²SCAN leaves the 4f electron of trivalent Ce at the Fermi level, which can make an insulator a metal. A partly filled 4f shell has several states in r²SCAN, and a calculation can end in one that is up to 0.1 eV per atom above the lowest.", "r²SCAN can give a metal moments that are too large, or that the real one lacks, and can choose the wrong order."], "caution": "The crystal's structure or ground state is in some doubt; see the notes after the results.", "structure": {"cell": {"a": 4.583, "b": 4.405, "c": 5.301, "beta": 104.3}, "sites": [["Li", "2m", 0.4478, 0, 0.7312], ["Ce", "1b", 0, 0.5, 0], ["Fe", "1h", 0.5, 0.5, 0.5], ["H", "2m", 0.2094, 0, 0.9547], ["H", "2n", 0.4523, 0.5, 0.7865], ["H", "4o", 0.2559, 0.2483, 0.4042]], "relaxed_in": "r²SCAN", "starting_structure": "a calculated one from the Alexandria database"}, "values": {"mean_charges_e": {"Li": 0.87, "Ce": 1.92, "Fe": 0.56, "H": -0.53}, "charges_of_unlike_sites_e": {"H1": -0.68, "H2": -0.49, "H3": -0.47}, "mean_basin_volumes_Å3": {"Li": 3.2, "Ce": 19.7, "Fe": 11.0, "H": 8.3}}, "ground_state": {"method": "r²SCAN", "program": "our DFT code", "energy_above_hull_meV_per_atom": 56, "magnetic_order": "ferrimagnetic", "kind_of_order_is_decided_in_this_method": false}, "notes_on_the_results": {"notes": ["The remaining notes are on the crystal's structure and ground state.", "The ground state's bands, in r²SCAN, touch or overlap only slightly, and that functional can close a real gap."]}, "run_times": {"this_property": ["Our DFT code, r²SCAN single point with Bader charges (12 atoms, 880 k-points, spin-polarised): 1.8 min on 16 vCPUs (Intel Xeon)."]}}